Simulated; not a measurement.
{"formula": "Hf3CrNi12", "space_group": "P4/mmm", "property": "orbital make-up of the electronic states", "method": {"name": "r²SCAN, with Löwdin's projections of the states", "program": "our DFT code", "known_error": "In our tests on 61 crystals, our DFT code and VASP agreed within 0.05 eV on a centre and 1 point on a share nine times in ten, but another choice of orbitals often changes a share by 10 to 60% of itself, and typically moves a centre by 0.1 eV, or by 0.3 for an early metal's d and 0.7 for a metal's p."}, "notes": ["Our DFT code projects the states on free atoms' orbitals, made orthogonal by Löwdin's method, and our own script averages over energy, so counts and shares are approximate.", "A shell's centre is the mean energy of the middle 80% of its filled states, over all its element's atoms, and its marks are the means around their 10% and 90% points. Its count includes its share of the bonds, so a formally empty shell has one too.", "Energies are from the Fermi level, and states are counted down to −12 eV, or −17 for Hf 5d and Cr 3d. A shell may have gaps between its marks, so its centre is a mean and needn't be a level. Weight in a distant band can pull a mark far out, and the centre too.", "Densities of states are of both spins, and are converged to about 5%, except beside narrow peaks and in dips. Those at the Fermi level are averaged over about 0.1 eV, so beside a steep edge they take in its tail.", "The rest of the states lies in shells that aren't named, such as most elements' outer s, or in no orbital, as between the atoms. Most metals' empty p shells aren't projected on, so their neighbours' counts and shares take in part of that weight.", "These states are calculated without spin–orbit coupling, which would split Hf 5d.", "The remaining notes are on the crystal's structure and ground state.", "r²SCAN puts the magnetic metals Cr, Fe and Co too low in energy beside many of their compounds, so one that has been made can seem unstable, most of all where that element is among its competing phases.", "A non-collinear magnetic order, of which none was calculated, may be lower.", "r²SCAN can give a metal moments that are too large, or that the real one lacks, and can choose the wrong order."], "caution": "The crystal's structure or ground state is in some doubt; see the notes after the results.", "values": {"filled_shells": {"Hf 5d": {"electrons_per_atom": 3.3, "centre_eV": -3.46, "lower_mark_eV": -5.2, "upper_mark_eV": -1.4}, "Cr 3d": {"electrons_per_atom": 5.0, "centre_eV": -2.33, "lower_mark_eV": -4.5, "upper_mark_eV": -0.3}, "Ni 3d": {"electrons_per_atom": 8.9, "centre_eV": -2.2, "lower_mark_eV": -3.8, "upper_mark_eV": -0.9}}, "states_at_the_fermi_level_per_eV_per_atom": 0.49, "mean_states_per_eV_per_atom_in_ranges_from_the_fermi_level": {"−1.5 to 0 eV": 1.36, "−0.3 to 0 eV": 0.47, "0 to 0.3 eV": 0.37, "0 to 1.5 eV": 0.68}, "shares_at_the_fermi_level_percent": {"Ni 3d": 51, "Cr 3d": 36, "Hf 5d": 5, "the rest": 8}, "states_at_the_fermi_level_per_eV_per_atom_of_its_element": {"Hf 5d": 0.13, "Cr 3d": 2.87, "Ni 3d": 0.34}}, "structure": {"cell": {"a": 3.663, "c": 14.56}, "sites": [["Hf", "1a", 0, 0, 0], ["Hf", "2g", 0, 0, 0.2568], ["Cr", "1b", 0, 0, 0.5], ["Ni", "1c", 0.5, 0.5, 0], ["Ni", "1d", 0.5, 0.5, 0.5], ["Ni", "2h", 0.5, 0.5, 0.2543], ["Ni", "4i", 0, 0.5, 0.1275], ["Ni", "4i", 0, 0.5, 0.3831]], "relaxed_in": "r²SCAN", "starting_structure": "a guess, made by putting other elements into a known structure and scaling its cell"}, "ground_state": {"method": "r²SCAN", "program": "our DFT code", "energy_above_hull_meV_per_atom": 41, "magnetic_order": "ferromagnetic", "kind_of_order_is_decided_in_this_method": false}, "notes_on_the_results": {"notes": ["Within 1.5 eV of the Fermi level the density of states, per eV and atom and averaged over about 0.1 eV, is highest (2.65) at the lower end of that range. Within 1.5 eV of the Fermi level it is lowest (0.16) at +0.50 eV.", "The remaining notes are on the crystal's structure and ground state.", "The magnetic order is undecided, since the lowest states are too close to rank with confidence."]}, "run_times": {"this_property": ["Our DFT code, r²SCAN single point with density of states (16 atoms, 300 k-points, 1,620-point k-mesh for the density of states, spin-polarised): 2.6 min on 16 vCPUs (Intel Xeon)."]}}